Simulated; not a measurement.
{"title": "On HfF₄(100) with one added HfF₄ unit, one Hf atom takes 2 HCOO in exchange for the surface's halide", "sort": "ligand exchange", "process": "A model of a step in thermal atomic layer etching. Materials and reagents are varied systematically, so this pair needn't be a known or workable etch.", "surface": "HfF₄(100) with one added HfF₄ unit. The reacting atom is the added Hf. As prepared it has 6 F as neighbours, of which 2 F are terminal. But the starting surface here is a rebuilt form that a search found, 0.09 eV below the prepared one in r²SCAN+rVV10, in which the Hf atom has 6 F as neighbours.", "notation": "Each energy is that of its equation's right side less the left, so it's negative where energy is released. What isn't in square brackets is a gas.", "series": [{"series": "On fluorides and fluorinated surfaces, a metal atom takes 2 HCOO in exchange for the surface's halide", "what_changes": "the surface", "here": "HfF₄(100) with one added HfF₄ unit"}, {"series": "On surfaces of HfF₄, a metal atom takes 2 HCOO in exchange for the surface's halide", "what_changes": "the face or the site", "here": "HfF₄(100) with one added HfF₄ unit"}, {"series": "On HfF₄(100) with one added HfF₄ unit, one Hf atom takes 2 of an anionic ligand in exchange for the surface's halide", "what_changes": "the ligand", "here": "HCOO"}, {"series": "On HfF₄(100) with one added HfF₄ unit, one Hf atom takes one HCOO after another", "what_changes": "their number", "here": 2}], "method": {"slab": "The slab was cut from the crystal, at r²SCAN+rVV10's lattice, as a stoichiometric and nonpolar one whose ending the learned potential PET-MAD chose. Both its sides were relaxed in r²SCAN+rVV10 before its lowest atoms were held. One formula unit was then put on top, in the lowest place that the potential found, as a model of a rough surface. A search with that potential then led to a lower form of its top, which DFT confirmed and relaxed. For this record DFT relaxed all but the 54 held atoms of the slab's 165 (Hf₃₃F₁₃₂), in a periodic cell of 12.51 by 12.51 Å at 104° (1.52 nm²) that is 35 Å high.", "dft": "Plane-wave PAW DFT in our DFT code, with a cutoff of 570 eV (around which the plane waves fade out), the Γ point alone, Gaussian smearing of 0.02 eV and a dipole correction. Each gas is one molecule in a box, at the same cutoff. Structures were converged on r²SCAN+rVV10's own forces, to 0.03 eV/Å unless a doubt says otherwise, by our optimiser, in which a learned potential only chooses the next point. Each energy is then a single point with a search for lower electronic states, magnetic ones included. The values in HSE06-D3(BJ), rev-vdW-DF2, RPBE and ωB97M-V are such single points on r²SCAN+rVV10's structures, and not those methods' own minima or saddles. RPBE has no dispersion term, so can put a state that dispersion binds, as it does a large adsorbed molecule, far too high.", "search": "Each changed surface was searched with the potential PET-MAD-S 1.6, learned from r²SCAN without spin, with D3(BJ) added, in 144 to 480 relaxations from random starts, short hot dynamics, ligands placed anew and hops of anions. Only forms in which every ligand is whole and bonded to the reacting atom, and no other metal atom has moved by over 1.6 Å, were counted. Those counts include a deeper search, from new starts and with more moves of anions, for the surface with 2 HCOO on its Hf atom and 2 F fewer and the surface without its Hf atom and 4 F. The vacancy was also searched without the limit on moves, which gained 0.1 eV at most. More starts were then made from these states' forms and their relatives' (with other ligands, or more or fewer, on this slab or a like one), and most were first relaxed and ranked with a second learned potential. Such a start led DFT to the given form of [the starting surface] and [the surface with 1 HCOO on its Hf atom and 1 F fewer]. This record's counts and times leave out that ranking, and the starts that weren't kept. Molecules' shapes and spins were searched with the learned potential OrbMol-v2. DFT relaxed the lowest one or few of each, and its own lowest is given. A lower form may exist.", "crystal": "The bulk crystal is HfF₄ in the space group C2/c, relaxed in r²SCAN+rVV10, with a 3×3×4 mesh of k-points."}, "known_errors": ["This sort missed our check against the temperatures at which chlorosilanes and TiCl₄ begin to etch fluoride powders, which tests only an order. Over 17 cases, the energy of an atom's whole removal from one flat face in r²SCAN+rVV10 put 28 of 38 like pairs (74%) in the measured order, where the mark was 75% and chance gives 50%. Those cases rest on seven slabs, and no other ligand or sort of surface was tested.", "A search with twice the effort and another seed led DFT to a form of one of the changed surfaces over 0.1 eV lower in 11 of 46 repeated cases (by up to 1.33 eV). Those repeats were made without any deeper search. On halides, slabs with 1.5 to 2.1 times the atoms changed 12 cases' energies by 0.076 eV on average (2.1% of their mean size), and by at most 0.22. VASP, on the same structures and where it found the same total moments, changed 26 cases' energies by 0.035 eV on average (1.3% of their mean size), and by at most 0.18. A finer k-mesh changed 24 cases' energies by 0.007 eV on average (0.2% of their mean size), and by at most 0.08.", "With two or more ligands on the atom, one search alone can miss a far lower form. ", "Molecules and crystals passed our check of the changes between like cases, against measured or tabulated enthalpies, which include the vibrations that these energies lack. r²SCAN+rVV10's mean errors, with their shares of the enthalpies' mean size, were 0.17 eV (5%) for 19 sublimations of halides, 0.10 eV (9%) for 13 gaseous dimers and adducts, 0.31 eV (33%) for 9 gas reactions that each exchange two to four F for Cl (half of it from InF₃ alone) and 0.33 eV (35%) for 4 reactions that form gaseous acetylacetonates. In the first two groups its values mostly lie above the enthalpies. On r²SCAN+rVV10's structures the four shares were 4, 8, 50 and 52% in HSE06-D3(BJ); 11, 10, 39 and 46% in rev-vdW-DF2; 43, 42, 41 and 53% in RPBE; 4, 5, 35 and 24% in ωB97M-V.", "Energies are electronic ones, extrapolated to no smearing, with no zero-point, thermal or entropy terms and no spin–orbit coupling. They hold for this slab and coverage, and the slab's size wasn't varied for this case.", "These are differences between minima. No barrier was calculated, nor any decomposition of the ligands, and each gas is the one written molecule, though some would condense or form larger ones."], "values": [{"quantity": "energy to take up the last ligand from its acid", "definition": "[the surface with 1 HCOO on its Hf atom and 1 F fewer] + HCOOH → [the surface with 2 HCOO on its Hf atom and 2 F fewer] + HF", "eV": {"r²SCAN+rVV10": -0.4, "HSE06-D3(BJ)": -0.34, "rev-vdW-DF2": -0.3, "RPBE": 0.23, "ωB97M-V": -0.52}, "agreement": "The 4 methods with dispersion agree on the sign, and span 0.22 eV, or 55% of r²SCAN+rVV10's value. RPBE, without dispersion, has the opposite sign to r²SCAN+rVV10."}, {"quantity": "energy for the atom to leave with its ligands", "definition": "[the surface with 2 HCOO on its Hf atom and 2 F fewer] → [the surface without its Hf atom and 4 F] + HfF₂(HCOO)₂", "eV": {"r²SCAN+rVV10": 3.55, "HSE06-D3(BJ)": 3.04, "rev-vdW-DF2": 2.64, "RPBE": 0.23, "ωB97M-V": 3.68}, "agreement": "The 4 methods with dispersion agree on the sign, and span 1.04 eV, or 29% of r²SCAN+rVV10's value. RPBE, without dispersion, has the same sign as r²SCAN+rVV10."}, {"quantity": "energy for the atom to leave as its plain halide", "definition": "[the starting surface] → [the surface without its Hf atom and 4 F] + HfF₄", "eV": {"r²SCAN+rVV10": 2.21, "HSE06-D3(BJ)": 1.61, "rev-vdW-DF2": 1.27, "RPBE": -0.78, "ωB97M-V": 2.27}, "agreement": "The 4 methods with dispersion agree on the sign, and span 1.00 eV, or 45% of r²SCAN+rVV10's value. RPBE, without dispersion, has the opposite sign to r²SCAN+rVV10."}, {"quantity": "energy of the whole removal from this site", "definition": "[the starting surface] + 2 HCOOH → [the surface without its Hf atom and 4 F] + HfF₂(HCOO)₂ + 2 HF", "eV": {"r²SCAN+rVV10": 2.5, "HSE06-D3(BJ)": 1.94, "rev-vdW-DF2": 1.71, "RPBE": 0.0, "ωB97M-V": 2.49}, "agreement": "The 4 methods with dispersion agree on the sign, and span 0.79 eV, or 32% of r²SCAN+rVV10's value."}, {"quantity": "energy of the whole removal from the bulk crystal", "definition": "[one Hf atom's share of the bulk crystal] + 2 HCOOH → HfF₂(HCOO)₂ + 2 HF", "eV": {"r²SCAN+rVV10": 3.01, "HSE06-D3(BJ)": 2.72, "rev-vdW-DF2": 2.42, "RPBE": 1.27, "ωB97M-V": 2.99}, "agreement": "The 4 methods with dispersion agree on the sign, and span 0.59 eV, or 20% of r²SCAN+rVV10's value. RPBE, without dispersion, has the same sign as r²SCAN+rVV10."}], "notes": ["HSE06-D3(BJ), rev-vdW-DF2 and above all RPBE put the prepared surface below the rebuilt one, which shifts their values wherever only one side is rebuilt.", "With 1 HCOO, 1 of the surface's own F has gone to a new site, and that state's energy includes this, on which the methods can differ much."], "states": {"about": "All of these are r²SCAN+rVV10's, unless a key names another method. An atom's number is its place in the cell, and a bonded neighbour is any atom within about 1.3 times the sum of the covalent radii. A slab's gap and edges are those of the whole thin slab at its k-points, surface states and underside included, so they aren't the material's own. Where a molecule has no bound empty level, its LUMO is a state of its box. The dipole is the whole cell's, and is positive where its positive end is on top. Numbers differ from state to state. Positions are those of the reacting atom, its ligands and their bonded neighbours, or of the atoms around a vacancy, with the vacuum along +z.", "each": [{"state": "the starting surface", "formula": "Hf₃₃F₁₃₂", "other_starts_relaxed_by_dft_lie_higher_by_eV": [0.09], "bonded_neighbours_Å": {"Hf161": "F165 1.88, F150 1.98, F163 2.03, F162 2.05, F144 2.06, F164 2.07"}, "bonds_that_tie_it_to_the_surface_Å": {"Hf161": [1.98, 2.03, 2.05, 2.06, 2.07]}, "bader_charges_e": {"Hf161": 2.91}, "gap_eV": {"r²SCAN+rVV10": 5.83, "HSE06-D3(BJ)": 7.43}, "band_edges_from_the_vacuum_eV": {"r²SCAN+rVV10": {"highest_filled": -10.15, "lowest_empty": -4.32}, "HSE06-D3(BJ)": {"highest_filled": -11.32, "lowest_empty": -3.89}}, "dipole_e_Å": 0.37, "positions_Å": "F144 2.66 -0.51 17.29; F150 2.11 -2.61 18.68; Hf161 2.89 -0.89 19.29; F162 3.44 1.08 19.09; F163 0.98 -0.21 19.30; F164 4.79 -1.47 18.71; F165 3.14 -1.11 21.14"}, {"state": "the surface with 1 HCOO on its Hf atom and 1 F fewer", "formula": "Hf₃₃CHO₂F₁₃₁", "other_starts_relaxed_by_dft_lie_higher_by_eV": [0.21, 0.22, 0.23, 0.32], "bonded_neighbours_Å": {"Hf161": "F162 1.88, F164 1.97, F163 2.04, F150 2.06, F144 2.08, O165 2.10"}, "bonds_that_tie_it_to_the_surface_Å": {"Hf161": [1.97, 2.04, 2.06, 2.08]}, "ligands'_bonds_to_metal_atoms_Å": ["HCOO: O165–Hf161 2.10, O167–Hf32 2.11"], "rise_from_its_starting_place_Å": 0.3, "bader_charges_e": {"Hf161": 2.89, "O165": -1.27, "O167": -1.25, "sum over the ligands": -0.65}, "gap_eV": {"r²SCAN+rVV10": 5.45, "HSE06-D3(BJ)": 6.85}, "dipole_e_Å": 0.56}, {"state": "the surface with 2 HCOO on its Hf atom and 2 F fewer", "formula": "Hf₃₃C₂H₂O₄F₁₃₀", "other_starts_relaxed_by_dft_lie_higher_by_eV": [0.18, 0.23, 0.43], "bonded_neighbours_Å": {"Hf160": "F163 1.89, F162 2.06, F149 2.09, F161 2.10, F144 2.20, O166 2.13, O170 2.15"}, "bonds_that_tie_it_to_the_surface_Å": {"Hf160": [2.06, 2.09, 2.1, 2.2]}, "ligands'_bonds_to_metal_atoms_Å": ["HCOO: O164–Hf32 2.11, O166–Hf160 2.13", "HCOO: O168–Hf29 2.07, O170–Hf160 2.15"], "rise_from_its_starting_place_Å": 0.33, "bader_charges_e": {"Hf160": 2.9, "O164": -1.25, "O166": -1.27, "O168": -1.26, "O170": -1.24, "sum over the ligands": -1.29}, "gap_eV": {"r²SCAN+rVV10": 5.14, "HSE06-D3(BJ)": 6.53}, "band_edges_from_the_vacuum_eV": {"r²SCAN+rVV10": {"highest_filled": -9.17, "lowest_empty": -4.03}, "HSE06-D3(BJ)": {"highest_filled": -10.12, "lowest_empty": -3.59}}, "dipole_e_Å": 0.63, "positions_Å": "Hf29 5.68 -1.90 16.93; Hf32 2.20 -4.02 17.04; F144 3.28 1.06 19.14; F149 1.93 -2.39 18.37; Hf160 2.92 -1.05 19.62; F161 1.09 -0.20 19.08; F162 4.02 -0.98 17.88; F163 2.33 -0.77 21.39; O164 2.85 -4.73 18.93; C165 3.37 -4.23 19.96; O166 3.52 -3.01 20.22; H167 3.73 -4.95 20.71; O168 6.21 -1.97 18.93; C169 6.03 -1.23 19.95; O170 4.93 -0.76 20.33; H171 6.92 -1.00 20.55"}, {"state": "HCOOH", "formula": "CH₂O₂", "bonded_neighbours_Å": {"H1": "O2 0.97"}, "bader_charges_e": {"H1": 0.59, "O4": -1.21}}, {"state": "HF", "formula": "HF", "bonded_neighbours_Å": {"H1": "F2 0.92"}, "bader_charges_e": {"H1": 0.72, "F2": -0.72}}, {"state": "the surface without its Hf atom and 4 F", "formula": "Hf₃₂F₁₂₈", "other_starts_relaxed_by_dft_lie_higher_by_eV": [0.29], "bonded_neighbours_Å": {"F144": "Hf24 1.88", "F149": "Hf32 1.87", "F160": "Hf29 1.87", "Hf24": "F144 1.88, F145 1.91, F123 2.11, F118 2.12, F132 2.16, F117 2.19, F133 2.23", "Hf25": "F143 1.87, F133 2.01, F119 2.02, F110 2.02, F124 2.04, F116 2.11", "Hf32": "F149 1.87, F111 2.06, F138 2.06, F135 2.07, F115 2.09, F140 2.13, F137 2.18", "Hf27": "8 F at 2.06 to 2.13"}, "gap_eV": {"r²SCAN+rVV10": 6.04, "HSE06-D3(BJ)": 7.61}, "dipole_e_Å": 0.0, "positions_Å": "Hf24 2.93 2.69 17.87; Hf25 -0.49 0.46 17.83; Hf27 2.47 -0.37 15.09; Hf32 2.19 -4.04 16.97; F144 3.65 1.93 19.43; F149 2.15 -3.84 18.83; F160 5.85 -2.02 18.85"}, {"state": "HfF₂(HCOO)₂", "formula": "HfC₂H₂O₄F₂", "other_starts_relaxed_by_dft_lie_higher_by_eV": [0.1], "bonded_neighbours_Å": {"Hf1": "F2 1.89, F3 1.89, O6 2.14, O8 2.14, O10 2.26, O4 2.26, C9 2.54, C5 2.54"}, "bader_charges_e": {"Hf1": 2.78, "F2": -0.69, "F3": -0.69, "O4": -1.24, "O6": -1.24, "O8": -1.24, "O10": -1.24}, "homo_lumo_gap_eV": {"r²SCAN+rVV10": 5.94, "HSE06-D3(BJ)": 7.36}, "positions_Å": "Hf1 8.86 7.52 7.85; F2 9.52 6.79 9.46; F3 8.07 6.04 6.98; O4 7.69 9.00 6.60; C5 7.00 9.24 7.62; O6 7.26 8.62 8.72; H7 6.19 9.97 7.60; O8 10.55 7.68 6.54; C9 10.91 8.80 7.05; O10 10.24 9.31 7.98; H11 11.80 9.31 6.65"}, {"state": "HfF₄", "formula": "HfF₄", "bonded_neighbours_Å": {"Hf1": "F5 1.89, F2 1.89, F4 1.89, F3 1.89"}, "bader_charges_e": {"Hf1": 2.78, "F5": -0.69}}]}, "run_times": ["r²SCAN+rVV10 relaxation in our DFT code, with the learned potential PET-MAD choosing the steps, 15 runs (160 to 171 atoms): 95 to 510 s each on 16 vCPUs (AMD EPYC, AMD EPYC 9755, Intel Xeon).", "r²SCAN+rVV10 single point in our DFT code, with a search for lower electronic states, 15 runs (160 to 171 atoms): 218 to 588 s each on 16 vCPUs (AMD EPYC, AMD EPYC 9755, Intel Xeon).", "search for low forms with the learned potential PET-MAD and D3(BJ), 7 runs (160 to 171 atoms): 2,491 to 6,477 s each on 16 vCPUs (AMD EPYC, Intel Xeon).", "search for low forms with the learned potential PET-MAD and D3(BJ) (165 atoms): 3,298 s on 32 vCPUs (AMD EPYC).", "rev-vdW-DF2 single point in our DFT code, with a search for lower electronic states, 5 runs (160 to 171 atoms): 113 to 278 s each on 16 vCPUs (AMD EPYC, AMD EPYC 9755, Intel Xeon).", "RPBE single point in our DFT code, with a search for lower electronic states, 5 runs (160 to 171 atoms): 76 to 244 s each on 16 vCPUs (AMD EPYC, AMD EPYC 9755).", "HSE06-D3(BJ) single point in our DFT code, with a search for lower electronic states, 2 runs (165 to 168 atoms): 26 to 33 s each on one H100.", "ωB97M-V single point in our DFT code, with a search for lower electronic states, 3 runs (165 to 171 atoms): 86 to 124 s each on one H100.", "HSE06-D3(BJ) single point in our DFT code, with a search for lower electronic states (171 atoms): 980 s on 16 vCPUs (AMD EPYC).", "a run of our DFT code that needed more memory (171 atoms): 2,190 s on 16 vCPUs (Intel Xeon).", "search for a molecule's low forms with the learned potential OrbMol-v2, 4 runs (2 to 11 atoms): 11 to 26 s each on 8 vCPUs (AMD EPYC, Intel Xeon).", "r²SCAN+rVV10 relaxation of a molecule in our DFT code, with the learned potential OrbMol-v2 choosing the steps, 5 runs (2 to 11 atoms): 12 to 51 s each on 16 vCPUs (AMD EPYC, Intel Xeon).", "r²SCAN+rVV10 single point of a molecule in our DFT code, with a search for lower electronic states, 5 runs (2 to 11 atoms): 32 to 125 s each on 8 vCPUs (AMD EPYC).", "rev-vdW-DF2 single point of a molecule in our DFT code, with a search for lower electronic states, 4 runs (2 to 11 atoms): 18 to 75 s each on 8 vCPUs (AMD EPYC).", "RPBE single point of a molecule in our DFT code, with a search for lower electronic states, 4 runs (2 to 11 atoms): 9 to 46 s each on 8 vCPUs (AMD EPYC).", "HSE06-D3(BJ) single point of a molecule in our DFT code, with a search for lower electronic states, 2 runs (2 to 5 atoms): 19 to 28 s each on 8 vCPUs (AMD EPYC).", "ωB97M-V single point of a molecule in our DFT code, with a search for lower electronic states, 2 runs (2 to 5 atoms): 66 to 72 s each on 8 vCPUs (AMD EPYC).", "HSE06-D3(BJ) single point in our DFT code, with a search for lower electronic states, 2 runs (160 atoms): 26 to 27 s each on one H200.", "ωB97M-V single point in our DFT code, with a search for lower electronic states, 2 runs (160 atoms): 71 to 72 s each on one H200.", "HSE06-D3(BJ) single point of a molecule in our DFT code, with a search for lower electronic states, 2 runs (5 to 11 atoms): 11 to 15 s each on one H200.", "ωB97M-V single point of a molecule in our DFT code, with a search for lower electronic states (11 atoms): 26 s on one H200.", "ωB97M-V single point of a molecule in our DFT code, with a search for lower electronic states (5 atoms): 17 s on one H100.", "r²SCAN+rVV10 single point of the bulk crystal in our DFT code, with a search for lower electronic states (30 atoms): 32 s on 16 vCPUs (AMD EPYC).", "rev-vdW-DF2 single point of the bulk crystal in our DFT code, with a search for lower electronic states (30 atoms): 13 s on 16 vCPUs (AMD EPYC).", "RPBE single point of the bulk crystal in our DFT code, with a search for lower electronic states (30 atoms): 12 s on 16 vCPUs (AMD EPYC).", "HSE06-D3(BJ) single point of the bulk crystal in our DFT code, with a search for lower electronic states (30 atoms): 26 s on one H200.", "ωB97M-V single point of the bulk crystal in our DFT code, with a search for lower electronic states (30 atoms): 43 s on one H200."]}